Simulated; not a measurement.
{"formula": "Tl4VCl7", "space_group": "C2/m", "property": "magnetic ground state among collinear orders", "method": {"name": "r²SCAN+U+rVV10 (U = 1 eV on V)", "program": "dft", "known_error": "On oxides and halides with a U in our tests, it told rightly whether a magnet has a net moment or is an antiferromagnet in 158 of 184, missed measured ordered moments by 0.3 μB on average, and gave an order to 10 of 11 that really have none. Its competing phases and elements may have used any of our builds. Put on one zero, their energies agreed within 0.13 meV per atom in nine of ten, but about one magnetic run in fifty ended in another state."}, "notes": ["The moments are spins alone, and a site's is that within a sphere whose radius is about 0.4 of its atom's shortest bond.", "The values with spin–orbit coupling rest on a further run, with no atom moved and the spins started along c. All the others leave it out.", "In our tests on five chlorides and bromides, the gap in r²SCAN with a U was up to 1.5 eV too narrow."], "caution": "Some of these results are doubtful; see the notes after them.", "values": {"magnetic_order": "antiferromagnetic", "kind_of_order_is_decided_in_this_method": true, "net_moment_μB_per_formula_unit": 0.0, "site_moments_μB": {"V": [1.76, -1.76]}, "with_spin_orbit": {"sizes_of_spin_moments_μB": {"V": 1.75}}, "without_it_on_the_same_k_points": {"sizes_of_spin_moments_μB": {"V": 1.76}}, "list_of_orders": [{"order": "the ground state's order (spins opposed in all of the V–V pairs at 4.93 Å, all at 7.18 Å and half at 10.28 Å)", "energy_meV_per_magnetic_atom": -11.8}, {"order": "spins opposed in all of the V–V pairs at 4.93 Å, none at 7.18 Å and half at 10.28 Å", "energy_meV_per_magnetic_atom": -11.3}, {"order": "spins opposed in none of the V–V pairs at 4.93 Å, all at 7.18 Å and none at 10.28 Å", "energy_meV_per_magnetic_atom": -0.2}, {"order": "spins opposed in none of the V–V pairs at 4.93 Å, all at 7.18 Å and all at 10.28 Å", "energy_meV_per_magnetic_atom": -0.2}, {"order": "parallel spins", "energy_meV_per_magnetic_atom": 0}]}, "structure": {"cell": {"a": 19.979, "b": 4.918, "c": 7.179, "beta": 104.04}, "sites": [["Tl", "4i", 0.3169, 0, 0.7627], ["Tl", "4i", 0.4212, 0, 0.3567], ["V", "2a", 0, 0, 0], ["Cl", "2b", 0, 0.5, 0], ["Cl", "4i", 0.061, 0, 0.3258], ["Cl", "4i", 0.1073, 0, 0.9138], ["Cl", "4i", 0.2752, 0, 0.3134]], "relaxed_in": "r²SCAN+U+rVV10 (U = 1 eV on V)", "starting_structure": "a calculated one from the Alexandria database"}, "ground_state": {"method": "r²SCAN+U+rVV10", "program": "dft", "energy_above_hull_meV_per_atom": 40}, "notes_on_the_results": {"notes": ["By their coarse meshes of k-points, the list's energies can be several meV off.", "Spins are opposed in all of the V–V pairs at 4.92 Å. The spins form alternating (1 1 −1) layers, 4.0 Å apart. The pairs that Cl bridges at over 140° are V–Cl–V at 4.92 Å (180°), all opposed.", "This is the lowest state found from 11 collinear starts. The list's distances and energies, per V, are from rougher runs with fewer k-points, on the structure relaxed from parallel spins. With the two compared states relaxed and with the full k-points, this state lies 11.9 meV per V below parallel spins. The list leaves out further states, from +0.1 up.", "The electrons with a U may settle in several states, and this is the lowest that a search found in this cell. A run that starts from free atoms' orbitals, with high parallel spins, ends instead in another insulating state. That lies 10 meV per atom above the lowest state that a search of the orbitals finds, with both on a starting guess that a learned potential had relaxed and DFT hadn't."]}}